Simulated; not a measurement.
{"formula": "LiMgRhH6", "space_group": "P-43m", "property": "electric field gradients and quadrupole couplings", "method": {"name": "r²SCAN", "program": "dft", "known_error": "In our tests on 74 crystals, 83 quadrupole couplings of various elements lay typically 10% from the measured ones, and within 25% four times in five, though small ones can be far off."}, "notes": ["The gradients are for atoms at rest. Vzz is the tensor's principal value of largest size. A coupling is the size of eQVzz/h, for the isotope's tabulated quadrupole moment Q (Stone, IAEA, INDC(NDS)-0833, 2021). A site's number counts its element's sites in the structure's order.", "Our tests had no ²H.", "The remaining notes are on the crystal's structure and ground state.", "The gap in r²SCAN is typically 20 to 30% too narrow, by our tests."], "structure": {"cell": {"a": 6.612}, "sites": [["Li", "1a", 0, 0, 0], ["Li", "3d", 0.5, 0, 0], ["Mg", "1b", 0.5, 0.5, 0.5], ["Mg", "3c", 0, 0.5, 0.5], ["Rh", "4e", 0.2581, 0.2581, 0.2581], ["H", "12i", 0.2512, 0.2512, 0.505], ["H", "12i", 0.2529, 0.2529, 0.0113]], "relaxed_in": "r²SCAN", "starting_structure": "a guess, made by putting other elements into another crystal's structure, and relaxing or resizing it with learned potentials"}, "values": {"sites": {"Li1": {"Vzz_1e21_V_per_m2": 0.0}, "Li2": {"Vzz_1e21_V_per_m2": -0.022, "asymmetry": 0.0, "isotope": "7Li", "quadrupole_coupling_size_MHz": 0.021, "highest_NQR_line_MHz": 0.01}, "Mg1": {"Vzz_1e21_V_per_m2": 0.0}, "Mg2": {"Vzz_1e21_V_per_m2": 0.031, "asymmetry": 0.0, "Vzz_axis": "along ⟨100⟩", "isotope": "25Mg", "quadrupole_coupling_size_MHz": 0.151, "highest_NQR_line_MHz": 0.045}, "Rh": {"Vzz_1e21_V_per_m2": -0.68, "asymmetry": 0.0}, "H1": {"Vzz_1e21_V_per_m2": 1.06, "asymmetry": 0.07, "isotope": "2H", "quadrupole_coupling_size_MHz": 0.073, "highest_NQR_line_MHz": 0.056}, "H2": {"Vzz_1e21_V_per_m2": 1.09, "asymmetry": 0.08, "isotope": "2H", "quadrupole_coupling_size_MHz": 0.075, "highest_NQR_line_MHz": 0.058}}}, "ground_state": {"method": "r²SCAN", "program": "dft", "energy_above_hull_meV_per_atom": 0, "magnetic_order": "none"}, "run_times": {"this_property": ["r²SCAN single point with electric field gradients (36 atoms, 128 k-points): 20 s on 4 vCPUs (Intel Xeon)."]}}